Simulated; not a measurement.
{"material": "amorphous Si₇₀Y₃₀ oxide", "nominal_atomic_percent": {"O": 64.91, "Si": 24.56, "Y": 10.53}, "how_its_cells_were_made": "The learned potential PET-MAD-S 1.6 cooled 6 melts of about 98 atoms (starting temperature 4000 to 4400 K) at 87 to 96 K/ps, with its pressure corrected to DFT's, to 45% of their starting temperature, and then to 300 K in a few ps. VASP, in r²SCAN+rVV10 without spin, then relaxed each glass's atoms and volume at 0 K. Springs kept the hot anions from pairing. So fast a quench leaves more disorder than a real glass has, and the composition may really crystallise or unmix.", "cell": "Number 4 of 6. One cell's values scatter about the glass's.", "atoms_in_the_cell": {"O": 63, "Si": 24, "Y": 10}, "structure": {"method": "A learned potential's quench, last relaxed in r²SCAN+rVV10 by our DFT code.", "cubic_cell_side_angstrom": 10.941, "positions_angstrom": {"O": [[7.22, 9.89, 9.08], [8.19, 7.86, 4.51], [6.55, 3.14, 6.48], [7.13, 10.14, 1.6], [3.97, 2.84, 6.87], [7.69, 5.27, 3.67], [0.72, 6.88, 8.35], [8.39, 5.75, 1.16], [1.27, 7.0, 5.64], [7.76, 1.62, 4.13], [7.3, 5.87, 6.15], [0.77, 4.32, 9.44], [5.17, 8.3, 10.71], [1.47, 4.34, 3.4], [8.96, 10.38, 5.31], [9.95, 1.58, 0.62], [10.56, 6.68, 10.86], [3.44, 10.62, 10.65], [10.02, 4.05, 4.23], [0.78, 10.5, 0.06], [0.99, 1.02, 2.2], [10.59, 8.62, 6.86], [8.1, 3.26, 1.89], [1.49, 10.16, 8.31], [10.64, 3.87, 1.59], [2.44, 5.6, 1.16], [9.75, 10.71, 8.41], [3.61, 5.68, 3.5], [2.35, 9.22, 1.71], [7.87, 1.47, 9.41], [5.78, 6.91, 4.25], [1.83, 2.2, 8.25], [4.79, 2.18, 4.45], [6.48, 9.95, 4.55], [3.41, 3.33, 2.22], [8.86, 7.71, 8.9], [5.94, 4.71, 1.65], [4.19, 6.25, 9.07], [9.33, 1.84, 6.36], [2.6, 9.26, 6.31], [6.28, 3.6, 9.62], [10.04, 5.8, 6.76], [3.26, 3.8, 9.91], [5.46, 1.31, 1.12], [10.48, 1.08, 4.3], [3.82, 6.88, 5.95], [4.91, 4.7, 5.54], [1.07, 10.03, 3.87], [7.48, 8.85, 6.77], [3.57, 10.91, 3.35], [4.09, 8.86, 8.4], [2.97, 8.29, 3.99], [8.96, 3.64, 10.41], [1.49, 2.13, 10.82], [9.7, 10.44, 2.37], [1.98, 1.31, 5.83], [3.72, 0.37, 7.61], [10.54, 6.22, 2.62], [1.94, 8.32, 10.29], [8.26, 4.13, 8.16], [9.08, 8.19, 1.48], [6.31, 7.36, 8.51], [9.04, 10.2, 10.76]], "Si": [[7.44, 4.79, 2.1], [2.62, 7.86, 5.51], [1.85, 3.12, 9.58], [2.87, 1.68, 7.13], [8.94, 1.09, 5.0], [7.8, 3.12, 9.36], [7.28, 6.52, 4.67], [0.01, 0.08, 3.15], [8.52, 10.91, 9.37], [10.84, 4.66, 3.05], [2.99, 9.86, 7.78], [2.58, 9.64, 3.23], [2.27, 9.66, 0.17], [0.56, 1.09, 0.59], [8.65, 9.72, 1.35], [4.52, 6.05, 4.73], [5.14, 3.07, 5.74], [9.41, 3.09, 0.95], [7.72, 9.27, 5.24], [9.71, 6.71, 1.3], [4.85, 7.71, 9.28], [2.76, 4.8, 2.47], [0.12, 7.07, 6.8], [7.56, 8.41, 8.29]], "Y": [[8.7, 4.01, 5.89], [0.1, 10.77, 6.59], [2.16, 6.07, 10.07], [9.88, 5.52, 9.04], [2.65, 1.93, 3.75], [5.56, 10.42, 10.86], [10.87, 8.81, 9.32], [4.85, 3.27, 0.49], [6.03, 0.62, 3.22], [5.94, 5.07, 7.79]]}}, "density": {"method": "The volume that VASP's r²SCAN+rVV10 gave after the learned potential's quench.", "known_error": "It was 4% from the measured density (root mean square) in 45 oxide glasses and dense films.", "g_per_cm3": 3.26}, "thermal_conductivity": {"method": "Calculated by the harmonic theory of Allen and Feldman, in r²SCAN+rVV10 without spin, by our plane-wave PAW DFT code. That relaxed the cell's atoms again at its volume, to 0.003 eV/Å, and found its force constants by perturbation theory, at 500 eV and Γ. They were interpolated to 4×4×4 wavevectors, with the long-ranged forces of the Born charges. A mode's diffusivity sums its couplings to the others by the heat flux, and we gave that sum's delta function a Gaussian's standard deviation of 1.4 meV, which is four spacings of the lower half of the modes. The modes have Bose–Einstein statistics, and the structure is frozen at every temperature. Anharmonicity, the long free paths of sound waves, any electrons' heat and a film's interfaces are left out.", "known_error": "It usually reads low, and it failed its check on films. For about 55 bulk oxide glasses at room temperature, it gave a median 0.8 of the measured value, and 0.65 to 1.1 for eight in ten. About a quarter of those were measured as diffusivities, which we multiplied by our own heat capacities. For 19 oxide and nitride films the median was 0.8 too, but that range was 0.5 to 1.6, and it predicted the changes between one laboratory's films no better than assuming none. In–Zn and In–Ga–Zn oxides read 0.45 to 0.75, and no oxide of Hf or Zr could be checked. Other temperatures are nearly unchecked, and the cold values can be much lower still, as Si₃N₄'s was at 100 K.", "at_300_k_w_per_m_k": 0.793, "along_x_y_and_z_at_300_k_w_per_m_k": [0.777, 0.818, 0.785], "by_temperature_w_per_m_k": {"100 K": 0.414, "150 K": 0.564, "200 K": 0.666, "250 K": 0.739, "300 K": 0.793, "400 K": 0.868, "500 K": 0.914, "600 K": 0.945}}, "dielectric_response": {"method": "Perturbation theory in r²SCAN+rVV10 by our DFT code, on a shifted 2×2×2 mesh, with the ions' part from the harmonic modes at Γ. One soft mode can dominate that part in a cell.", "known_error": "These weren't themselves checked against measurements. In 356 oxide cells both constants were a median 2% above those of a method in VASP, whose static constant erred by about 25% against measured oxides. That one was 1.6 to 1.8 times too high for five of nine films with much La or Zr, and only 0.4 to 0.6 of the four highest measured constants, those of Nb₂O₅, SrTa₂O₆, LaLuO₃ and a bismuth borate.", "electronic_dielectric_constant": 2.72, "static_dielectric_constant": 7.47, "mean_born_charges_e": {"O": -1.82, "Si": 3.26, "Y": 3.64}}, "run_times": ["r²SCAN+rVV10 relaxation, perturbation theory with a field and Allen–Feldman sums in our DFT code (97 atoms): 402 s on 16 vCPUs (AMD EPYC)."]}